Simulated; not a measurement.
{"formula": "CaPt4Zn4", "space_group": "P4_2/nmc", "property": "optical response and colour of a metal", "method": {"name": "r²SCAN", "program": "dft", "known_error": "In our tests on 21 metals, its reflectance near 633 nm missed the measured one by 4 percentage points in the median, but by 19 to 28 in copper, TiN and AuAl₂, and in an earlier test by 38 in VN."}, "notes": ["The spectrum is that of independent particles, without local fields or spin–orbit coupling. The free electrons' damping isn't calculated, but taken as 0.1 eV. The transitions between bands are smeared by 0.1 eV, and their lifetimes, which would smooth peaks and dips, are left out.", "A reflectance is a flat surface's at normal incidence, and the colour is that of its mirror reflection in daylight. They and ε are means over polarisations. The film is free-standing and has that mean ε, and the sunlight is AM1.5G. The sphere is far smaller than the wavelength, and a value for a range is a mean over photon energy.", "The lowest plasmon is taken as the first energy at which ε₁ rises through zero with an ε₂ under 2, or under 5 if that zero is sharp. The strongest peak of energy loss can lie far higher. Over 8 eV ε₁ often grazes zero, so the plasmon can be many eV wide, and another zero could have counted. Its energy hasn't been tested against measurement."], "structure": {"origin_choice": 2, "cell": {"a": 5.875, "c": 8.929}, "sites": [["Ca", "2a", 0.75, 0.25, 0.75], ["Pt", "8g", 0.25, 0.0228, 0.6564], ["Zn", "8g", 0.25, 0.0373, 0.9525]], "relaxed_in": "r²SCAN", "starting_structure": "a calculated one from the Alexandria database"}, "values": {"unscreened_plasma_energy_of_free_electrons_eV": 4.18, "least_unscreened_plasma_energy_over_polarisations_eV": 3.48, "polarisation_of_plasmon_and_onset": "along c", "lowest_plasmon_eV": 11.45, "interband_onset_eV": null, "reflectance_percent": {"450 nm": 51, "550 nm": 54, "633 nm": 54, "650 nm": 55}, "permittivity_at_633_nm": {"ε1": -2.0, "ε2": 16}, "interband_ε2": {"0.5 eV": 60, "0.75 eV": 29, "1 eV": 28, "1.25 eV": 28, "1.5 eV": 21, "2 eV": 16, "3 eV": 11, "5 eV": 6.1}, "plasmonic_quality_−ε1/ε2_at_633_nm": 0.12, "colour_CIELAB": {"L*": 79, "a*": -2, "b*": 3, "C*": 3}, "sunlight_absorbed_by_an_opaque_piece_percent": 39, "daylight_through_a_10_nm_film_percent": 27, "width_of_hyperbolic_range_eV": 0.0, "absorption_of_a_small_sphere_in_water_um2_per_um3": {"400 to 700 nm": 20, "700 to 1350 nm": 5.4}, "mean_interband_ε2_from_800_to_2500_nm": 30}, "ground_state": {"method": "r²SCAN", "program": "dft", "energy_above_hull_meV_per_atom": 100, "magnetic_order": "none"}, "notes_on_the_results": {"notes": ["The free electrons' plasma energy is 4.18 eV (3.5 across c and 5.3 along c). The plasmon is given for light polarised along c, where the crystal conducts best. That polarisation's ε₁ first rises through zero at 4.17 eV, but with an ε₂ of 6.4 that is too damped to count as a plasmon. The lowest zero that is sharp, or has little loss, is the plasmon at 11.45 eV.", "For light polarised along c, the ε₂ of the transitions between bands is already over 1 at 0.3 eV, the lowest energy that is looked at, so no onset is given. A clear window, in which it stays under 1 just above the plasmon, is looked for only where the plasmon lies under 5 eV.", "At 633 nm, depending on the polarisation, it reflects 53% across c and 57% along c, a contrast of 4 points.", "The absorption of a small sphere of it in water has no strong, clear peak between 0.5 and 5 eV, but rises to 68 μm² per μm³ by 5 eV. The sphere's plasmon needs ε₁ near −3.5 and a small ε₂.", "From 7.10 eV to 7.60 eV, ε₁ is negative for one polarisation and positive for another, and that is the widest of several such stretches. But to count as hyperbolic it has to be larger in size than ε₂ in both, and no such range is 0.05 eV wide. Within that stretch it comes nearest at 7.46 eV, where ε is −0.19 + 4.0i across c and 0.17 + 3.8i along c."]}, "run_times": {"this_property": ["r²SCAN single point with independent-particle optics (18 atoms, 192 k-points, 48-point k-mesh for the optics, 273 bands, k·p interpolation between the k-points): 3.2 min on 4 vCPUs (Intel Xeon)."]}}